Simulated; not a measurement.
{"formula": "FeIrPd", "space_group": "P4/nmm", "property": "orbital make-up of the electronic states", "method": {"name": "r²SCAN, with Löwdin's projections of the states", "program": "our DFT code", "known_error": "In our tests on 61 crystals, our DFT code and VASP agreed within 0.05 eV on a centre and 1 point on a share nine times in ten, but another choice of orbitals often changes a share by 10 to 60% of itself, and typically moves a centre by 0.1 eV, or by 0.3 for an early metal's d and 0.7 for a metal's p."}, "notes": ["Our DFT code projects the states on free atoms' orbitals, made orthogonal by Löwdin's method, and our own script averages over energy, so counts and shares are approximate.", "A shell's centre is the mean energy of the middle 80% of its filled states, over all its element's atoms, and its marks are the means around their 10% and 90% points. Its count includes its share of the bonds, so a formally empty shell has one too.", "Energies are from the Fermi level, and states are counted down to −12 eV. A shell may have gaps between its marks, so its centre is a mean and needn't be a level. Weight in a distant band can pull a mark far out, and the centre too.", "Densities of states are of both spins, and are converged to about 5%, except beside narrow peaks and in dips. Those at the Fermi level are averaged over about 0.1 eV, so beside a steep edge they take in its tail.", "The rest of the states lies in shells that aren't named, such as most elements' outer s, or in no orbital, as between the atoms. Most metals' empty p shells aren't projected on, so their neighbours' counts and shares take in part of that weight.", "These states are calculated without spin–orbit coupling, which would split Ir 5d.", "The remaining notes are on the crystal's structure and ground state.", "r²SCAN puts the magnetic metals Cr, Fe and Co too low in energy beside many of their compounds, so one that has been made can seem unstable, most of all where that element is among its competing phases.", "r²SCAN can give a metal moments that are too large, or that the real one lacks, and can choose the wrong order."], "caution": "The crystal's structure or ground state is in some doubt; see the notes after the results.", "structure": {"origin_choice": 2, "cell": {"a": 2.757, "c": 10.949}, "sites": [["Fe", "2c", 0.25, 0.25, 0.2444], ["Ir", "2c", 0.25, 0.25, 0.9115], ["Pd", "2c", 0.25, 0.25, 0.5934]], "relaxed_in": "r²SCAN", "starting_structure": "a calculated one from the Alexandria database"}, "values": {"filled_shells": {"Fe 3d": {"electrons_per_atom": 6.4, "centre_eV": -3.75, "lower_mark_eV": -5.6, "upper_mark_eV": -1.1}, "Ir 5d": {"electrons_per_atom": 8.0, "centre_eV": -3.6, "lower_mark_eV": -6.4, "upper_mark_eV": -0.9}, "Pd 4d": {"electrons_per_atom": 9.4, "centre_eV": -2.96, "lower_mark_eV": -5.0, "upper_mark_eV": -1.0}}, "states_at_the_fermi_level_per_eV_per_atom": 0.75, "mean_states_per_eV_per_atom_in_ranges_from_the_fermi_level": {"−1.5 to 0 eV": 0.99, "−0.3 to 0 eV": 0.76, "0 to 0.3 eV": 0.69, "0 to 1.5 eV": 1.05}, "shares_at_the_fermi_level_percent": {"Ir 5d": 38, "Fe 3d": 29, "Pd 4d": 21, "the rest": 13}, "states_at_the_fermi_level_per_eV_per_atom_of_its_element": {"Fe 3d": 0.64, "Ir 5d": 0.84, "Pd 4d": 0.46}}, "ground_state": {"method": "r²SCAN", "program": "our DFT code", "energy_above_hull_meV_per_atom": 61, "magnetic_order": "antiferromagnetic"}, "notes_on_the_results": {"notes": ["Within 1.5 eV of the Fermi level the density of states, per eV and atom and averaged over about 0.1 eV, is highest (1.76) at +1.20 eV. Within 1.5 eV of the Fermi level it is lowest (0.64) at +0.10 eV.", "The remaining notes are on the crystal's structure and ground state.", "Against the structure on which the magnetic orders were first compared, the lowest one's relaxation strains the crystal by up to 2.4% and shifts atoms by up to 0.05 Å."]}, "run_times": {"this_property": ["Our DFT code, r²SCAN single point with density of states (12 atoms, 324 k-points, 1,734-point k-mesh for the density of states, spin-polarised): 50 s on 16 vCPUs (AMD EPYC)."]}}